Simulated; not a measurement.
{"formula": "K2ZrWN4", "space_group": "I-4", "property": "band gap", "method": {"name": "HSE06, without phonons or spin–orbit coupling, but for the values that name the coupling", "program": "dft", "known_error": "In our tests on 150 semiconductors to which it gave 1 to 4 eV, HSE06 missed the measured gap by 0.3 eV on average, and was up to about 1 eV too narrow in ionic ones."}, "notes": ["HSE06's band edges were sought on its k-mesh, at points where the ground state's bands lie at or near their edges, and where its own levels pointed to a narrower gap. So a place that symmetry doesn't fix is usually taken from those bands, and is only rough.", "The change that spin–orbit coupling makes to the gap is from HSE06 made self-consistent with it.", "Coordinates of k are in the reciprocal axes of the conventional cell."], "values": {"band_gap_eV": 3.51, "gap_type": "indirect", "valence_top_at": "Γ", "conduction_bottom_at": "near k = (0, 0, 0.4)", "least_direct_gap_eV": 3.55, "least_direct_gap_at": "Γ", "band_gap_with_spin_orbit_eV": 3.49, "least_direct_gap_with_spin_orbit_eV": 3.53}, "structure": {"cell": {"a": 5.867, "c": 8.661}, "sites": [["K", "2a", 0, 0, 0], ["K", "2c", 0, 0.5, 0.25], ["Zr", "2b", 0, 0, 0.5], ["W", "2d", 0, 0.5, 0.75], ["N", "8g", 0.1212, 0.2665, 0.6296]], "relaxed_in": "r²SCAN", "starting_structure": "a calculated one from the Open Quantum Materials Database"}, "ground_state": {"method": "r²SCAN", "program": "dft", "energy_above_hull_meV_per_atom": 0, "band_gap_eV": 2.84, "band_gap_with_spin_orbit_eV": 2.83, "magnetic_order": "none"}, "notes_on_the_results": {"notes": ["At their nearest, the two edges' k-points lie 0.29 Å⁻¹ apart."]}, "run_times": {"this_property": ["HSE06 single point with band energies, 2 runs (8 atoms, bands at 1 k-point): 7 s (3×3×3 k-mesh) and 13 s (4×4×4 k-mesh) on 16 vCPUs (AMD EPYC).", "HSE06+SOC single point with band energies (8 atoms, 3×3×3 k-mesh, bands at 1 k-point): 28 s on 16 vCPUs (AMD EPYC).", "Together these used 13 vCPU-minutes."]}}